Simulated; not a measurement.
{"formula": "IrTe2S6", "space_group": "C2/m", "property": "optical response and colour of a metal", "method": {"name": "r²SCAN+rVV10", "program": "dft", "known_error": "In our tests on 21 metals, its reflectance near 633 nm missed the measured one by 4 percentage points in the median, but by 19 to 28 in copper, TiN and AuAl₂, and in an earlier test by 38 in VN."}, "notes": ["The spectrum is that of independent particles, without local fields or spin–orbit coupling. The free electrons' damping isn't calculated, but taken as 0.1 eV. The transitions between bands are smeared by 0.1 eV, and their lifetimes, which would smooth peaks and dips, are left out.", "A reflectance is a flat surface's at normal incidence, and the colour is that of its mirror reflection in daylight. They and ε are means over polarisations. The film is free-standing and has that mean ε, and the sunlight is AM1.5G. The sphere is far smaller than the wavelength, and a value for a range is a mean over photon energy.", "Local fields would change ε most for light polarised perpendicular to its chains.", "The lowest plasmon is taken as the first energy at which ε₁ rises through zero with an ε₂ under 2, or under 5 if that zero is sharp. The strongest peak of energy loss can lie far higher. Over 8 eV ε₁ often grazes zero, so the plasmon can be many eV wide, and another zero could have counted. Its energy hasn't been tested against measurement."], "structure": {"cell": {"a": 11.667, "b": 3.6, "c": 10.677, "beta": 113.86}, "sites": [["Ir", "2a", 0, 0, 0], ["Te", "4i", 0.3409, 0, 0.6772], ["S", "4i", 0.019, 0, 0.7896], ["S", "4i", 0.3297, 0, 0.3797], ["S", "4i", 0.3546, 0, 0.919]], "relaxed_in": "r²SCAN+rVV10", "starting_structure": "a calculated one from the Alexandria database"}, "values": {"unscreened_plasma_energy_of_free_electrons_eV": 1.65, "least_unscreened_plasma_energy_over_polarisations_eV": 1.05, "polarisation_of_plasmon_and_onset": "in the direction in which the crystal conducts best", "lowest_plasmon_eV": 20.24, "interband_onset_eV": 0.36, "reflectance_percent": {"450 nm": 39, "550 nm": 37, "633 nm": 33, "650 nm": 33}, "permittivity_at_633_nm": {"ε1": 13, "ε2": 4.2}, "interband_ε2": {"0.5 eV": 13, "0.75 eV": 10, "1 eV": 6.2, "1.25 eV": 2.9, "1.5 eV": 3.5, "2 eV": 4.2, "3 eV": 12, "5 eV": 11}, "colour_CIELAB": {"L*": 66, "a*": -1, "b*": -3, "C*": 4}, "sunlight_absorbed_by_an_opaque_piece_percent": 66, "daylight_through_a_10_nm_film_percent": 44, "width_of_hyperbolic_range_eV": 0.08, "absorption_of_a_small_sphere_in_water_um2_per_um3": {"400 to 700 nm": 5.0, "700 to 1350 nm": 3.2}, "mean_interband_ε2_from_800_to_2500_nm": 7.3}, "ground_state": {"method": "r²SCAN+rVV10", "program": "dft", "energy_above_hull_meV_per_atom": 82, "magnetic_order": "none"}, "notes_on_the_results": {"notes": ["The free electrons' plasma energy is 1.65 eV (2.2 along b, 1.5 at 4° from c and 1.0 nearly perpendicular to the bc plane). The plasmon is given for light polarised in the direction in which the crystal conducts best. That polarisation's ε₁ first rises through zero at 0.46 eV, but with an ε₂ of 8.7 that is too damped to count as a plasmon. The lowest zero that is sharp, or has little loss, is the plasmon at 20.24 eV.", "Up to 8 eV, the mean ε₂ of the transitions between bands has local peaks of 16 at 0.6 eV and 18 at 3.4 eV. For light polarised in the direction in which the crystal conducts best, the ε₂ of the transitions between bands first reaches 1 at 0.36 eV. A clear window, in which it stays under 1 just above the plasmon, is looked for only where the plasmon lies under 5 eV.", "At 633 nm, depending on the polarisation, the reflectance runs from 30 to 37%, a contrast of 7 points.", "Between 0.5 and 5 eV, a small sphere of it in water absorbs with its most prominent peak at 0.96 eV, where its cross-section for each volume is 5.0 μm² per μm³ and ε is 3.5 + 8.0i for the polarisation that absorbs most. By 5 eV that cross-section has risen further, to 50. The sphere's plasmon needs ε₁ near −3.5 and a small ε₂.", "From 0.3 eV, the lowest energy that is looked at, to 0.38 eV the crystal is hyperbolic: ε₁ is negative for one polarisation and positive for another, and in both larger in size than ε₂. The loss matters least at 0.30 eV, where ε is −29 + 16i along b and 16 + 6.9i at 43° from c. Its upper end is set by the negative ε₁, and just beyond it ε is −8.5 + 9.3i along b."]}, "run_times": {"this_property": ["r²SCAN+rVV10 single point with independent-particle optics (9 atoms, 288 k-points, 144-point k-mesh for the optics, 106 bands, k·p interpolation between the k-points): 27 s on 16 vCPUs (AMD EPYC)."]}}